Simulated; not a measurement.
{"film": "amorphous In–Ga–Zn oxide (In:Ga:Zn = 3:1:1)", "defect": "one added H", "method": "Plane-wave PAW DFT in VASP 6.6.1, with the potentials In_d, Ga_d_GW, Zn, O and H, at 450 eV, in a periodic amorphous cell of about 72 metal atoms, made self-consistent at the one k-point (¼, ¼, ¼). Each run begins with a rough one in PBEsol, which in a charged cell gives a BRMIX warning, as it starts from neutral atoms. Every run is a single point at a structure that r²SCAN relaxed in our DFT code, in a cell that a learned potential had quenched. A defect's structure is a minimum from a search about one site. It needn't be the lowest there, nor its charge the stable one. The cell has one defect for about 100 O, and a uniform background cancels any charge. Its O are matched to the perfect film's by the least movement, which also names any vacant site, and a distance from the defect is from the nearest of that site and its H. r²SCAN and LAK are meta-GGAs, and HSE06 is a screened hybrid. A shift is a core electron's binding energy, as XPS sees it, less its element's mean in the perfect cell. An initial-state shift has no hole, and is that of the depth of r²SCAN's 1s level, for the metals too. A shift with the hole comes from the cost in total energy of taking an electron from one atom's O 1s, In 3d, Ga 2p or Zn 2p shell and out of the cell, while the valence electrons relax, without spin, and the atoms and the other core electrons are held. That cost less the 1s level's depth is set against its mean over eight O, or two atoms of that metal, drawn at random from the perfect cell, and the difference is added to the initial-state shift. A defect's cell is aligned with the perfect one on the levels of the half of the atoms that lie furthest from the defect. The atoms described are any hydroxyl's O, the nearest metal to any H on metal and, where electrons are trapped, the nearby metal or pair of metals whose spheres gain most s electrons in r²SCAN. Beside an H, those must also match the metals that hold the electrons in our DFT code. If that leaves no O or no metal, the most changed one is added, which is that within 4 Å whose 1s level the defect moves most, up or down. In, Ga and Zn count as bonded to O within 2.65, 2.35 and 2.5 Å, and to H within 2.45, 2.2 and 2.25, and H to O within 1.3.", "film's_making": "The film is modelled by 8 cubic, periodic and stoichiometric cells of 168 atoms, with no surface and no hydrogen of their own. A learned potential cooled each from a melt, at 10 K/ps from 1,900 to 700 K, at no pressure. r²SCAN relaxed the cells to zero pressure, though a cube keeps a shear stress of about 1 GPa, and aged them: it put a vacancy (neutral, and +2) or a proton at each O, or a hydride beside each metal atom, relaxed, undid that and relaxed again, and kept any form that was over 0.04 eV lower with no O–O or metal–metal bond. A wider search can still find lower ones. A sputtered or ALD film isn't made so, and its structure may differ.", "known_errors": "An initial-state shift can have the wrong sign beside a defect: in our first 450 or so defects, r²SCAN's hole added 0.4 to 1.0 eV at a hydroxyl, and took 0.3 to 1.0 eV from a metal with trapped electrons, 0.2 ± 0.1 from a hydride's metal and 0.1 ± 0.2 from an O beside a vacancy. Beside a charged defect that was alone, with no free carriers, the shifts would be roughly 0.2 eV higher for each positive charge and lower for each negative one, which can be 100% of them, and that isn't added. The few drawn atoms leave the zero of the shifts with a hole unsure by about 0.04 eV, or 8% of a shift of 0.5 eV. In five defects' cells, a cutoff of 600 eV or four k-points moved r²SCAN's shifts by at most 0.01 eV, or 2% of their mean size. Between gases, such shifts were within about 5% of those of PySCF with all electrons, though each metal had only two or three gases. No larger cell was tried, and no second code has repeated a film.", "lab_check": "Against hydroxyls' measured O 1s shifts in eight crystalline hydroxides and oxyhydroxides, r²SCAN's were 14% (0.16 eV) off on average, mostly too small, which passes our bar of 25%. LAK's and HSE06's were 12% off. In amorphous InGaZnO₄, ZnGa₂O₄ and ZnAl₂O₄, seven separations of O 1s from a metal's line, less the same in that metal's own oxide, were 92% (0.23 eV) off in r²SCAN, which misses that bar, though the sources themselves scatter by 0.1 to 0.3 eV. The shifts of metal–metal bonds in GaSe and InSe had the right sign and were 33% too small, but are too few for a test. No shift at a vacancy or a hydride was checked.", "series": "XPS shifts: added H atoms in amorphous In–Ga–Zn oxide (In:Ga:Zn = 3:1:1)", "cell": {"name": "cell 3, site 136", "atoms_with_no_defect": "In42 Ga14 Zn14 O98", "side_Å": 13.0, "film's_density_g/cm³": 6.27}, "charge": "+1", "hydrogen_is": "a hydroxyl", "atoms_within_4_Å_of_the_defect_or_described_below,_by_their_numbers_in_this_cell,_xyz_in_Å": "H 168: 0.00 0.00 0.00; O 90: -0.46 -0.36 -0.80; O 127: 0.79 0.95 1.28; In 3: 0.75 -1.94 -1.59; In 37: -0.91 1.39 -2.15; In 24: -2.65 -1.01 -0.04; Ga 50: 0.48 2.72 0.70; O 120: -2.02 -0.80 1.93; In 13: -0.95 0.78 2.77; O 135: -2.73 1.09 -0.96; Ga 47: 2.56 0.57 1.68; O 85: 0.41 -3.17 -0.05; O 74: -1.33 2.51 1.63; O 141: 1.24 1.49 -2.66; O 136: -0.32 3.14 -0.93; O 115: 2.62 -1.19 -2.15; O 124: 2.34 2.96 -0.19; O 76: 3.74 0.50 0.25; O 75: -2.19 -3.03 -1.07", "atoms": [{"line": "O 1s of atom 90", "is": "a hydroxyl's O", "neighbours_(and_how_many_O_each_metal_has)": "In at 2.14 Å (4 O), In at 2.25 Å (6 O), In at 2.40 Å (6 O); H at 0.990 Å", "from_the_defect_Å": 0.99, "in_the_perfect_film": "In at 2.03 Å (4 O), In at 2.11 Å (6 O), In at 2.11 Å (6 O)", "moved_from_there_Å": 0.22, "initial-state_shift_in_r²SCAN_eV": 1.12, "of_which_the_change_from_the_perfect_film_eV": 1.56, "shift_with_the_hole_eV": {"r²SCAN": 1.72, "LAK": 1.86, "HSE06": 1.75}}, {"line": "In 3d of atom 3", "is": "the most changed metal within 4 Å", "neighbours": "O at 2.00, 2.05, 2.08 and 2.14 Å; nearest metal Zn at 2.86 Å", "from_the_defect_Å": 2.61, "in_the_perfect_film": "O at 2.02, 2.03, 2.09 and 2.11 Å; nearest metal Zn at 2.91 Å", "moved_from_there_Å": 0.17, "initial-state_shift_in_r²SCAN_eV": 0.32, "of_which_the_change_from_the_perfect_film_eV": 0.46, "shift_with_the_hole_eV": {"r²SCAN": 0.38, "LAK": 0.36, "HSE06": 0.42}}], "other_atoms_within_4_Å": {"columns": "the atom (and its neighbours), its distance from the defect in Å, its initial-state shift in r²SCAN, and the change in that from the perfect film, in eV", "rows": ["O 127 (InGa2) 1.79 0.64 0.45", "In 37 (6 O) 2.71 0.07 0.35", "In 24 (6 O) 2.83 0.38 0.35", "Ga 50 (5 O) 2.85 0.22 0.15", "O 120 (In3) 2.90 -0.24 0.14", "In 13 (5 O) 3.03 0.09 0.18", "O 135 (In4) 3.09 0.24 0.28", "Ga 47 (4 O) 3.12 0.24 0.11", "O 85 (InZn2) 3.20 -0.36 0.22", "O 74 (In2GaZn) 3.28 0.29 0.12", "O 141 (In2Ga) 3.29 -0.03 0.05", "O 136 (In3Ga) 3.29 0.34 0.03", "O 115 (In2GaZn) 3.59 0.71 0.07", "O 124 (InGa2) 3.77 0.25 0.03", "O 76 (Ga2Zn, was InGa2Zn) 3.78 0.84 -0.10", "O 75 (In3Zn) 3.89 0.10 0.16"]}, "initial-state_shifts_in_r²SCAN_of_the_cell's_97_O_other_than_a_hydroxyl's": {"mean_change_from_the_perfect_film_of_the_11_within_4_Å_eV": 0.13, "greatest_eV": {"here": 0.84, "at_the_same_sites_in_the_perfect_film": 0.93}, "number_over_+0.8_eV": {"here": 2, "at_the_same_sites_in_the_perfect_film": 3}}, "rough_addition_to_the_shifts_beside_the_defect_if_it_were_alone,_with_no_background_or_free_carriers,_as_a_point_charge_in_the_film's_calculated_static_permittivity_eV": 0.19, "mean_seconds_for_one_hole_on_16_vCPUs,_with_the_last_two_starting_from_r²SCAN's_orbitals": {"the start in PBEsol": 223, "r²SCAN": 391, "LAK": 522, "HSE06": 2335}, "run_times": ["r²SCAN ground state, with core levels and field gradients, in VASP, 2 runs (168 to 169 atoms): 531 to 739 s each on 16 vCPUs (AMD EPYC, Intel Xeon).", "single points with a core hole in r²SCAN, then LAK, then HSE06, in VASP, 2 runs (169 atoms): 3,080 to 3,864 s each on 16 vCPUs (AMD EPYC, Intel Xeon).", "LAK ground state, with core levels and field gradients, in VASP (169 atoms): 599 s on 16 vCPUs (Intel Xeon).", "HSE06 ground state, with core levels and field gradients, in VASP (169 atoms): 3,083 s on 16 vCPUs (AMD EPYC)."]}